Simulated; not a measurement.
{"formula": "LaAgTiO4", "space_group": "P4/nmm", "property": "quasiparticle band gap", "method": {"name": "G₀W₀ from r²SCAN, without phonons or spin–orbit coupling, but for the values that name the coupling", "program": "dft", "known_error": "In our tests on 47 oxides of early transition metals, G₀W₀ from r²SCAN was nearly always too wide: by 0.3 eV on average against ten band gaps, and by 1.2 against 37 edges of absorption. With Ti, V or Cr that is probably partly because our basis is incomplete."}, "notes": ["For the gap with spin–orbit coupling, each band edge is moved as the coupling moves it in r²SCAN.", "Excitons absorb light below this gap: by some tens of meV in a covalent semiconductor, by up to several tenths of an eV in an oxide, and by 1 to 4 eV where molecular ions or separate groups, such as NO₂⁻ or VO₄³⁻, hold them.", "The DFT code gives the quasiparticle levels, and our own scripts extrapolate them in plane waves and k-points and interpolate them onto a denser mesh of k-points."], "structure": {"origin_choice": 2, "cell": {"a": 3.717, "c": 13.532}, "sites": [["Ag", "2c", 0.25, 0.25, 0.0759], ["La", "2c", 0.25, 0.25, 0.3923], ["Ti", "2c", 0.25, 0.25, 0.7739], ["O", "2c", 0.25, 0.25, 0.5692], ["O", "2c", 0.25, 0.25, 0.9046], ["O", "4f", 0.75, 0.25, 0.2649]], "relaxed_in": "r²SCAN", "starting_structure": "a measured one from the Crystallography Open Database"}, "values": {"band_gap_eV": 3.1, "gap_type": "indirect", "valence_top_at": "M", "conduction_bottom_at": "Γ", "least_direct_gap_eV": 3.38, "least_direct_gap_at": "Γ", "numerical_error_eV": 0.1, "quasiparticle_weight_at_valence_top": 0.75, "quasiparticle_weight_at_conduction_bottom": 0.81, "gap_between_the_same_states_in_r²SCAN_eV": 2.12, "gap_between_the_same_states_with_bare_exchange_eV": 11.0, "band_gap_with_spin_orbit_eV": 3.07, "least_direct_gap_with_spin_orbit_eV": 3.36}, "ground_state": {"method": "r²SCAN", "program": "dft", "energy_above_hull_meV_per_atom": 83, "band_gap_eV": 1.93, "magnetic_order": "none"}, "notes_on_the_results": {"notes": ["In r²SCAN the valence-band top lies elsewhere, at X. G₀W₀ puts the band there 0.06 eV below its own top.", "On 128 k-points, with the screening and the empty bands cut off at 100 eV, G₀W₀'s gap is an unconverged 2.61 eV. Extrapolating the mesh, from 36 and 128 points, changes that by 0.00 eV. Extrapolating the basis, by runs with harder PAW files and cutoffs of up to 260 eV on a coarser mesh, and by a remainder that is fitted to higher cutoffs in small cells, changes it by +0.49 eV. The numerical error is about ±0.10 eV, mostly from the basis."]}, "run_times": {"this_property": ["G₀W₀@r²SCAN quasiparticle energies with their ground state, 4 runs (14 atoms): from 35 s (16 k-points, 490 bands, 100 eV screening cutoff) to 70 s (36 k-points, 490 bands, 100 eV screening cutoff) on 4 vCPUs (AMD EPYC), summing to 3.2 min.", "G₀W₀@r²SCAN quasiparticle energies with their ground state, 3 runs (14 atoms): from 37 s (16 k-points, 966 bands, 165 eV screening cutoff) to 2.5 min (16 k-points, 1,845 bands, 260 eV screening cutoff) on 16 vCPUs (AMD EPYC), summing to 4.9 min.", "r²SCAN single point with band energies, 3 runs (14 atoms, 50 k-points): from 6 s (bands at 1 k-point) to 8 s (bands at 6 k-points) on 4 vCPUs (AMD EPYC), summing to 22 s.", "r²SCAN+SOC single point with band energies (14 atoms, 50 k-points, with a search for the band edges over many further k-points): 17 s on 16 vCPUs (AMD EPYC).", "Together these used 98 vCPU-minutes."]}}